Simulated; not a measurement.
{"formula": "AgTiO(PO4)", "space_group": "C2/c", "property": "electric field gradients and quadrupole couplings", "method": {"name": "r²SCAN", "program": "dft", "known_error": "In our tests on 74 crystals, 83 quadrupole couplings of various elements lay typically 10% from the measured ones, and within 25% four times in five, though small ones can be far off."}, "notes": ["The gradients are for atoms at rest. Vzz is the tensor's principal value of largest size. A coupling is the size of eQVzz/h, for the isotope's tabulated quadrupole moment Q (Stone, IAEA, INDC(NDS)-0833, 2021). A site's number counts its element's sites in the structure's order.", "The remaining notes are on the crystal's structure and ground state.", "r²SCAN puts Cu's and Ag's filled d levels too high, so such a compound's gap is typically 0.8 to 1.5 eV too narrow, and can close."], "caution": "Some of these results are doubtful; see the notes after them.", "structure": {"cell": {"a": 6.736, "b": 8.623, "c": 7.138, "beta": 115.73}, "sites": [["Ag", "4e", 0, 0.3269, 0.25], ["Ti", "4a", 0, 0, 0], ["P", "4e", 0, 0.6813, 0.25], ["O", "4e", 0, 0.0626, 0.25], ["O", "8f", 0.0853, 0.2158, 0.6233], ["O", "8f", 0.1859, 0.4256, 0.8972]], "relaxed_in": "r²SCAN", "starting_structure": "a calculated one from the Alexandria database"}, "values": {"sites": {"Ag": {"Vzz_1e21_V_per_m2": -7.38, "asymmetry": 0.99}, "Ti": {"Vzz_1e21_V_per_m2": -11.7, "asymmetry": 0.33, "Vzz_axis": "towards a neighbouring O", "isotope": "49Ti", "quadrupole_coupling_size_MHz": 69.7, "highest_NQR_line_MHz": 14.8}, "P": {"Vzz_1e21_V_per_m2": 0.58, "asymmetry": 0.99}, "O1": {"Vzz_1e21_V_per_m2": 2.0, "asymmetry": 0.23, "isotope": "17O", "quadrupole_coupling_size_MHz": 1.24, "highest_NQR_line_MHz": 0.367}, "O2": {"Vzz_1e21_V_per_m2": 9.36, "asymmetry": 0.17, "isotope": "17O", "quadrupole_coupling_size_MHz": 5.79, "highest_NQR_line_MHz": 1.73}, "O3": {"Vzz_1e21_V_per_m2": 9.62, "asymmetry": 0.28, "isotope": "17O", "quadrupole_coupling_size_MHz": 5.96, "highest_NQR_line_MHz": 1.76}}}, "ground_state": {"method": "r²SCAN", "program": "dft", "energy_above_hull_meV_per_atom": 27, "magnetic_order": "none"}, "notes_on_the_results": {"notes": ["Where the asymmetry is near 1, Vzz's sign and axis say little.", "The remaining notes are on the crystal's structure and ground state.", "Another structure of this formula, one from the Materials Project in space group Pna2_1, lies 10 meV per atom below the crystal."]}, "run_times": {"this_property": ["r²SCAN single point with electric field gradients (16 atoms, 245 k-points): 7 s on 16 vCPUs (AMD EPYC)."]}}